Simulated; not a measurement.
{"formula": "NaBa3TaO6", "space_group": "R-3c", "property": "large polarons", "method": {"name": "r²SCAN, by Fröhlich's model and Feynman's solution of it, from the band masses, the Born charges and the vibrations at Γ", "program": "dft", "known_error": "In our tests on six simple semiconductors and halides, the electrons' coupling lay within 20% of the value that follows from measurements in five (listed by Devreese, arXiv:cond-mat/0004497) and was half of it in CuCl (whose measured phonon we took from memory), and holes, edges of d or f bands and compounds of Pb, Bi or Po weren't tested."}, "notes": ["Spin–orbit coupling is left out. Where an edge is made of the levels of Ta, other than s levels, it can change that carrier's mass severalfold, and the other values change with the mass.", "Masses are in electron masses, at the polar phonons' energy from each band edge, and α is the Fröhlich coupling. The model leaves out short-range forces, which can trap a carrier whatever its α.", "Here k is in the reciprocal vectors of the cell that is given.", "The remaining notes are on the crystal's structure and ground state.", "In a wide-gap oxide of Ti, V, Nb, Ta, Mo or W, the gap in r²SCAN is typically 0 to 15% below the measured edge of absorption, by our tests."], "values": {"electron_frohlich_coupling": 3.22, "electron_polaron_binding_meV": 202, "electron_polaron_mass_m_e": 2.1, "hole_frohlich_coupling": 7.02, "hole_polaron_binding_meV": null, "hole_polaron_mass_m_e": null, "mean_longitudinal_polar_phonon_meV": 60}, "structure": {"cell": {"a": 10.296, "c": 11.936}, "sites": [["Na", "6a", 0, 0, 0.25], ["Ba", "18e", 0.3513, 0, 0.25], ["Ta", "6b", 0, 0, 0], ["O", "36f", 0.0202, 0.1683, 0.4021]], "relaxed_in": "r²SCAN", "starting_structure": "a calculated one from the Materials Project"}, "ground_state": {"method": "r²SCAN", "program": "dft", "energy_above_hull_meV_per_atom": 0, "magnetic_order": "none"}, "notes_on_the_results": {"notes": ["ε∞ is 3.87 and ε₀ is 19.9, and 1/ε∞ − 1/ε₀, as a mean over directions, is 0.207. The longitudinal polar modes that screen most lie between 38 and 75 meV.", "Electrons, at the zone-boundary point k = (0.5, 0.5, 0): the conductivity mass is 0.99, and α uses ⟨√m⟩² = 1.0. Summed over the polar modes, α is 3.22, and with a mean phonon of 60 meV the length √(ħ/2mω) is 7.9 Å. The polaron is bound by 202 meV, and its mass is 2.1. With the band's anisotropy, the coupling adds to the polaron's mass, to first order, as α = 3.58 would in a round band. By direction and band, the masses run from about 0.52 to 1.6 or more, so one mass stands for them only roughly.", "Holes, at the zone-boundary point k = (0.5, 0.5, 0): the conductivity mass is 4.9, and α uses ⟨√m⟩² = 4.9. Summed over the polar modes, α is 7.02, and with a mean phonon of 60 meV the length √(ħ/2mω) is 3.6 Å. The polaron is bound by 488 meV, and its mass is 100. With the band's anisotropy, the coupling adds to the polaron's mass, to first order, as α = 8.43 would in a round band. By direction and band, the masses run from about 2.2 to 23 or more, so one mass stands for them only roughly. The polaron's binding and mass count as no value, since so strongly coupled a carrier may well trap itself and hop, which a large polaron's model doesn't describe.", "Each band within 0.12 eV of an edge is calculated out to 0.4 Å⁻¹ from it, and interpolated smoothly between the calculated directions. The conductivity mass is from the carriers' mean squared speed in those bands, by Boltzmann's weights. Their kT is set to two fifths of the phonons' energy, so that a parabolic band's current would be carried at that energy.", "For the coupling and the range of masses, a band is taken as a parabola in each direction, which understates α and the polaron's mass where it flattens further out. Where it doesn't reach the phonons' energy, the parabola is fitted where it comes nearest to that, and is rough. In the coupling, a split-off band counts by its Boltzmann factor at 300 K, or is left out if it's over 0.04 eV away and flat in some direction. A polaron's mass is the conductivity mass times the factor that Feynman's whole solution gives for the ellipsoid that best fits its band."]}, "run_times": {"this_property": ["r²SCAN DFPT Γ-point phonons, permittivity and Born charges with their ground state (22 atoms, 32 k-points, further k-points of its own for the field's response): 48 s on 16 vCPUs (AMD EPYC).", "r²SCAN single point with band energies (22 atoms, 32 k-points, bands at 105 k-points): 16 s on 16 vCPUs (AMD EPYC).", "Together these used 17 vCPU-minutes."]}}